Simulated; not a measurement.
{"formula": "RuSnSb6", "space_group": "C2/m", "property": "Mössbauer parameters", "of": {"nucleus": "121Sb"}, "method": {"name": "r²SCAN+rVV10", "program": "dft", "known_error": "In our tests its isomer shifts missed 16 measured ones by 0.5 mm/s on average, and its quadrupole couplings missed 83 measured ones of various elements, three of them Sb's, by 10% in the median."}, "notes": ["The parameters are for atoms at rest. Velocities are for the γ ray of 37.13 keV. The coupling is eQVzz, for the ground level's tabulated quadrupole moment Q of −543 mb (Stone, IAEA, INDC(NDS)-0833, 2021). A site's number counts its element's sites in the structure's order.", "The isomer shift is against InSb, from the density at the nucleus by a straight line that is fitted to the measured shifts of 16 sites. In our tests that line put InSb itself at +0.47 mm/s, and not at zero. How well it ranks similar crystals hasn't been tested.", "Spin–orbit coupling is left out, which can move the gradients at and beside Sn and Sb. In our tests it moved some heavy elements' by next to nothing, and Bi's in Bi₂Se₃ by over half.", "Where the asymmetry is near 1, the signs and Vzz's axis say little."], "values": {"sites": {"Sb1": {"isomer_shift_mm_per_s": -1.6, "quadrupole_coupling_mm_per_s": -2.23, "Vzz_1e21_V_per_m2": 5.09, "asymmetry": 0.84, "Vzz_axis": "at 53° to its shortest bond (to Sb)"}, "Sb2": {"isomer_shift_mm_per_s": -1.01, "quadrupole_coupling_mm_per_s": 14.93, "Vzz_1e21_V_per_m2": -34.0, "asymmetry": 0.58, "Vzz_axis": "along b"}, "Sb3": {"isomer_shift_mm_per_s": -1.2, "quadrupole_coupling_mm_per_s": 8.43, "Vzz_1e21_V_per_m2": -19.2, "asymmetry": 0.59, "Vzz_axis": "towards a neighbouring Ru"}, "Sb4": {"isomer_shift_mm_per_s": -1.0, "quadrupole_coupling_mm_per_s": 8.54, "Vzz_1e21_V_per_m2": -19.5, "asymmetry": 0.7, "Vzz_axis": "at 22° to its shortest bond (to Ru)"}}, "mean_isomer_shift_mm_per_s": -1.17}, "structure": {"cell": {"a": 13.707, "b": 9.569, "c": 9.778, "beta": 134.4}, "sites": [["Ru", "4e", 0.25, 0.25, 0], ["Sn", "4f", 0.25, 0.25, 0.5], ["Sb", "4i", 0.1293, 0, 0.2634], ["Sb", "4i", 0.1777, 0, 0.0213], ["Sb", "8j", 0.0212, 0.3509, 0.8717], ["Sb", "8j", 0.1452, 0.153, 0.6681]], "relaxed_in": "r²SCAN+rVV10", "starting_structure": "a calculated one from the Alexandria database"}, "ground_state": {"method": "r²SCAN+rVV10", "program": "dft", "energy_above_hull_meV_per_atom": 96, "magnetic_order": "none"}, "notes_on_the_results": {"notes": ["By Löwdin's projections, Sb2's valence shell holds 1.68 s and 3.12 p electrons, of which the p orbital along the axis of Vzz holds 1.23 electrons, and the two across it 0.95 each on average; Sb3's valence shell holds 1.69 s and 3.23 p electrons, of which the p orbital along the axis of Vzz holds 1.18 electrons, and the two across it 1.03 each on average; Sb4's valence shell holds 1.68 s and 3.24 p electrons, of which the p orbital along the axis of Vzz holds 1.19 electrons, and the two across it 1.03 each on average. These counts move charge from anions to cations, so they compare only between sites with like neighbours, and to about 0.03 electron. In our tests such counts followed large changes of a gradient, but not always those of about 10%. In a few test crystals an s electron was worth about −19 mm/s of shift, and a p electron +1."]}, "run_times": {"this_property": ["r²SCAN+rVV10 single point with electric field gradients, 2 runs (16 atoms): 26 s (192 k-points) and 89 s (448 k-points) on 16 vCPUs (Intel Xeon).", "r²SCAN+rVV10 single point (16 atoms, 192 k-points): 47 s on 16 vCPUs (Intel Xeon).", "Together these used 43 vCPU-minutes."]}}